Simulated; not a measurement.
{"formula": "Zr3Zn3N", "space_group": "Fd-3m", "property": "dilute substitutional solute", "of": {"solute": "Rh"}, "method": {"name": "r²SCAN supercell, relaxed in a fixed cell and corrected for its strain", "program": "dft", "known_error": "In pure non-magnetic metals, plain r²SCAN missed 22 measured heats of solution by 0.13 eV on average and up to 0.5, 32 changes of volume by 0.6 Å³ and up to 3.8, with transition metals' the worst, and 18 bindings with a vacancy by 0.07 eV and up to 0.2, and all three heats at saturation were 0.3 to 0.7 eV too high; no compound was checked."}, "notes": ["One atom of Rh took the place of one of Zn or Zr or N in a supercell of 56 atoms that repeats every 8.5 Å, and the atoms were relaxed in the fixed cell. Each of four unlike sites was calculated.", "An element's sites are numbered in the order in which the structure lists them."], "caution": "Some of these results are doubtful; see the notes after them.", "structure": {"origin_choice": 2, "cell": {"a": 12.081}, "sites": [["Zr", "48f", 0.4377, 0.125, 0.125], ["Zn", "16c", 0, 0, 0], ["Zn", "32e", 0.2051, 0.2051, 0.2051], ["N", "16d", 0.5, 0.5, 0.5]], "relaxed_in": "r²SCAN", "starting_structure": "a calculated one from the Materials Project"}, "values": {"replaces": "Zn", "site": ["Zn", "16c", 0, 0, 0], "heat_of_solution_from_its_element_eV": -1.3, "chemical_potential_of_the_replaced_atom_for_that_heat_from_its_element_eV": -0.44, "heat_of_solution_at_saturation_eV": 0.11, "change_of_volume_Å3_per_solute_atom": -1.2}, "ground_state": {"method": "r²SCAN", "program": "dft", "energy_above_hull_meV_per_atom": 0, "magnetic_order": "none"}, "notes_on_the_results": {"notes": ["Its heat of solution on Zn1 is −1.30 eV, counted from fcc Rh (space group Fm-3m), so dissolving it gives off heat. That is for the growth of the host that favours the solute most, with a chemical potential, counted from the element at 0 K, of −0.44 eV for Zn, in equilibrium with solid Zr₃ZnN from the Materials Project. The heat would be −1.24 eV on Zn2, 0.51 eV on Zr and 0.79 eV on N, in the growth that favours each. So those differences needn't be site preferences. The Rh prefers the site of Zn1 to that of N by 2.09 eV where the host is grown poorest in Zn or N, and the site of Zn1 to that of Zr by 1.57 eV where it is poorest in Zr. At saturation the heat on Zn1 is 0.11 eV, with chemical potentials, counted from the elements at 0 K, of −1.41 eV for Rh and −0.44 eV for Zn, in equilibrium with solid ZrN from our own calculations, solid Zr₃ZnN from the Materials Project and solid ZrRhZn from Alexandria. That heat depends on how stable solid ZrN and solid ZrRhZn really are, for which only a predicted structure was used. The higher the heat at saturation, the less dissolves.", "With the Rh on Zn1, relaxing moves the nearest atoms: 6 Zn by under 0.01 Å. The Rh stays on the site, and as nearest neighbours has 6 Zn at 2.59 Å and 6 Zr at 3.06 Å. By the cell's stress and the host's bulk modulus, each atom of Rh would shrink the crystal by 1.2 Å³, or 8% of a mean atom's volume. The Rh itself has next to no moment. The cell has a net moment of 2.55 μB. The heat is that of this magnetic state, though a real metal may screen such moments, and the functional may overstate them.", "On Zn2 the Rh would change the volume by +0.4 Å³, and has 6 Zn at 2.68 to 2.86 Å and 6 Zr at 2.74 to 3.05 Å. On Zr it would change the volume by −5.8 Å³, and has 2 N at 2.17 Å. On N it would change the volume by +19.0 Å³, ends 0.78 Å off the site, and has 6 Zr at 2.40 to 2.82 Å.", "No site between the atoms was calculated. Each cell was relaxed again after the Rh had been pushed 0.3 Å off its place, so that no symmetry could hold it. That lowered the cell's energy by 0.39 eV for the lone Rh on N, and the results above are for that form. A lower form may still have been missed. Zero-point motion and the entropy of vibrations are left out."]}, "run_times": {"this_property": ["Choice of a supercell: 2 s on 16 vCPUs (AMD EPYC).", "r²SCAN single point, 3 runs (28 atoms, 400 k-points): 23 to 24 s each on 16 vCPUs (AMD EPYC), summing to 71 s.", "r²SCAN relaxation in a fixed cell, 15 runs (56 atoms, 25 k-points): from 22 s (4 steps) to 4.7 min (spin-polarised, 6 steps) on 16 vCPUs (AMD EPYC), summing to 20 min.", "r²SCAN single point, 11 runs (56 atoms): from 58 s (25 k-points, spin-polarised) to 28 min (200 k-points, spin-polarised) on 16 vCPUs (AMD EPYC), summing to 72 min.", "Together these used 25 vCPU-hours.", "Its runs, timed or not, include those on the perfect crystal, but not any shared ones behind its elements' energies and its competing phases."]}}